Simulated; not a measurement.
{"formula": "KAuZrTe3", "space_group": "P2_1/m", "property": "spin–orbit splittings at the band edges", "method": {"name": "r²SCAN with spin–orbit coupling", "program": "dft", "known_error": "In our tests on 11 semiconductors with no atom heavier than tellurium, r²SCAN's split-off energies were typically 5% under the measured ones (in Carrier and Wei, arXiv:cond-mat/0403409), while its gaps are usually too narrow, and its spin splittings have had only one test against measurement (Sakano et al., arXiv:1205.3005)."}, "notes": ["The bands, and so the gap, were made self-consistent with spin–orbit coupling, with no atom moved.", "The remaining notes are on the crystal's structure and ground state.", "Without spin–orbit coupling, a narrow gap in r²SCAN+rVV10 of a compound of Sb, Te, Hg or Tl can be too wide as well as too narrow."], "values": {"r²SCAN_gap_without_the_coupling_eV": 0.11, "r²SCAN_gap_with_the_coupling_eV": 0.0}, "structure": {"cell": {"a": 8.635, "b": 4.175, "c": 10.71, "beta": 110.66}, "sites": [["K", "2e", 0.2402, 0.25, 0.2092], ["Au", "2e", 0.4159, 0.25, 0.8918], ["Zr", "2e", 0.7981, 0.25, 0.3262], ["Te", "2e", 0.4212, 0.25, 0.64], ["Te", "2e", 0.7713, 0.25, 0.0545], ["Te", "2e", 0.9441, 0.25, 0.626]], "relaxed_in": "r²SCAN+rVV10", "starting_structure": "a calculated one from the Alexandria database"}, "ground_state": {"method": "r²SCAN+rVV10", "program": "dft", "energy_above_hull_meV_per_atom": 0, "magnetic_order": "none"}, "notes_on_the_results": {"notes": ["With the coupling any gap is under 0.05 eV in this functional, so there are no band edges to tell of.", "HSE06 with the coupling keeps a gap, of 0.29 eV."]}, "run_times": {"this_property": ["r²SCAN single point, 2 runs (12 atoms): 21 s (30 k-points) and 61 s (120 k-points) on 4 vCPUs (Intel Xeon).", "r²SCAN single point with band energies, 2 runs (12 atoms, 60 k-points): 16 s (bands at 120 k-points) and 16 s (bands at 40 k-points) on 16 vCPUs (Intel Xeon).", "r²SCAN single point with band energies, 2 runs (12 atoms, 60 k-points, bands at 10 k-points): 34 to 37 s each on 4 vCPUs (Intel Xeon).", "r²SCAN+SOC single point with band energies (12 atoms, 48 k-points, with a search for the band edges over many further k-points): 26 s on 16 vCPUs (Intel Xeon).", "Together these used 26 vCPU-minutes."]}}